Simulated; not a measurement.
{"formula": "PbPdF5", "space_group": "C2/c", "property": "Bader charges", "method": {"name": "r²SCAN, with Bader's analysis of the density", "program": "our DFT code", "known_error": "In our tests on over 100 crystals, our DFT code's and VASP's mean charges of an element differed by 0.01 e in the median, and by about 0.3 e at most, in perchlorates, where our DFT code's match a calculation with all the electrons."}, "notes": ["A Bader charge is not an oxidation state: in a salt it's usually smaller, and in an alloy it also counts how the atoms share the space.", "Our own script averages the atoms' charges, and gives any maximum of the density on a bond between two like atoms of a non-metal or metalloid to those atoms.", "The values leave out spin–orbit coupling.", "The remaining notes are on the crystal's structure and ground state.", "r²SCAN can choose the wrong magnetic order, or give one to a crystal that really has none."], "caution": "The crystal's structure or ground state is in some doubt; see the notes after the results.", "structure": {"cell": {"a": 8.591, "b": 5.899, "c": 8.674, "beta": 111.57}, "sites": [["Pb", "4e", 0, 0.483, 0.25], ["Pd", "4a", 0, 0, 0], ["F", "4e", 0, 0.0625, 0.25], ["F", "8f", 0.1, 0.3039, 1.0328], ["F", "8f", 0.21, 0.1501, 0.624]], "relaxed_in": "r²SCAN", "starting_structure": "a calculated one from the Alexandria database"}, "values": {"mean_charges_e": {"Pb": 1.66, "Pd": 1.59, "F": -0.65}, "mean_basin_volumes_Å3": {"Pb": 21.1, "Pd": 12.5, "F": 13.7}}, "ground_state": {"method": "r²SCAN", "program": "our DFT code", "energy_above_hull_meV_per_atom": 15, "magnetic_order": "antiferromagnetic"}, "notes_on_the_results": {"notes": ["The remaining notes are on the crystal's structure and ground state.", "The crystal's relaxation moved far from the starting structure.", "Without a U, the gap in r²SCAN of a compound with moments on an open d shell can be several times too narrow."]}, "run_times": {"this_property": ["Our DFT code, r²SCAN single point with Bader charges (14 atoms, 192 k-points, spin-polarised): 76 s on 16 vCPUs (Intel Xeon)."]}}